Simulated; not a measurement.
{"conductor": "Mo (bcc)", "space_group": "Im-3m (229)", "shape": "a free-standing wire along [111]", "atoms_in_the_bare_cut's_repeat": "Mo5", "nominal_diameter_nm_at_r²SCAN's_lattice": 0.6, "series": ["The wires of Mo (bcc) along [111]"], "about": "The ballistic conductance counts the channels that are open along the current, with the atoms at rest. It's the most that this perfect periodic structure could pass, with ideal contacts, and isn't a resistivity: a real line conducts far less once it's longer than a mean free path, and roughness can scatter its surface's states most.", "method": "Plane-wave PAW DFT in VASP, in r²SCAN, PBEsol, RPBE and PBEsol+SOC, at 450 eV, with the datasets Mo_pv, about 11 Å of vacuum and no dipole correction. The structure is r²SCAN's, and in PBEsol and RPBE it's scaled evenly to that method's own bulk volume, without being relaxed again. PBEsol+SOC adds spin–orbit coupling to PBEsol's converged potential, without further self-consistency. The self-consistent run, which gives the work function, has a Gaussian smearing of 0.06 eV, and k-points that span 60 Å or more. In its fixed potential we took the bands and their slopes at 104 k-points in r²SCAN, on a mesh that is 6 times as fine near the Fermi level. Our own script then continued each level linearly across its cell of that mesh, found the chemical potential at 300 K, and averaged the number of open channels over the electrons' energies. The bulk's values are calculated likewise, along the same direction. The nominal diameter and cross-section are those of a cylinder that holds the conductor's atoms at the bulk's mean volume for an atom. The excess energy is at 0 K, over as much of the bulk crystal as its atoms make. 1 fΩ m² is 10⁻¹⁵ Ω m², and one quantum is 77.5 µS.", "structure_found_by": "Of the round cuts of about this diameter through the crystal, we took the one that breaks the fewest bonds for its girth, by a count of bonds and not by DFT. It keeps r²SCAN's bulk lattice along its axis, in the shortest repeat. PBEsol relaxed all its atoms, both as cut and from a shaken start with no symmetry. The shaken one ended no lower, to within 4 meV, so r²SCAN then relaxed the other. Longer repeats and other packings weren't searched, so it needn't be the lowest form, and a real wire might reconstruct or break up. r²SCAN's relaxation has 0.1 eV of smearing, and k-points that span 40 Å or more. With those it also tried a start with parallel moments and one with mixed signs, and larger moments where a start didn't settle. No moment of 0.1 μB stayed that lowers the cell by 3 meV, so the final runs start with no spin. r²SCAN was also searched again with its final run's settings, from parallel and mixed moments, and the lowest settled state is taken if it's over 3 meV lower, in that method alone and with no further relaxation.", "tests": "Our sums gave free electrons' exact conductance within 1% in one, two and three dimensions, but they can miscount at a node or a small gap, usually upwards, unless the mesh there is very fine. Several metals' bulk conductances are within about 1% of those that a second code, our DFT code, gave by another method, and CoSi's and CuAl2's within 3%. A finer mesh moved most tested bulks' by at most about 1%. In six wires, of Cu, Ru, Mo, NiAl, CoSi and NbAs, a cutoff of 600 eV, 5 Å more vacuum or denser k-points in the self-consistent run moved r²SCAN's conductance by at most 1.3%, its excess energy by 0.2% and its work function by 0.09 eV (2%). Two other settings matter more. ", "lab_check": "The conductance hasn't been checked against measurements. The work functions missed our check, on 24 clean faces of ten elements, in films of 1.5 nm or more, against Derry, Kern and Worth's recommended values (as arXiv:1902.07811 quotes them). On average r²SCAN's were 0.28 eV (5.9%) off, PBEsol's 0.20 eV (4.2%) and RPBE's 0.41 eV (8.7%), mostly too low, where our mark was 5%. Their changes between faces were 38 to 43% off, against a mark of 35%, though about 89% had the right sign.", "doubts": ["Some of these results are doubtful; see the notes after them."], "results": {"r²SCAN": {"ballistic_conductance_along": {"[111]": {"in_quanta_of_2e2_over_h": 6.0, "per_area_of_the_cross_section_per_fOhm_m2": 1.62, "the_bulk's_per_fOhm_m2": 1.2, "over_the_bulk's": 1.34, "quanta_with_the_chemical_potential_shifted_by_eV": {"-0.2": 6.15, "-0.1": 5.85, "+0.1": 6.0, "+0.2": 6.01}, "conductivity_over_the_bulk's_if_all_states_had_one_lifetime": 1.01}}, "density_of_states_at_the_chemical_potential_per_eV_and_atom_of_the_conductor": 0.767, "the_bulk's_density_of_states": 0.543, "work_function_eV": 4.12, "excess_energy_eV_per_atom": 2.098, "excess_energy_per_nominal_surface_J_m2": 3.24, "another_state_of_the_spins": {"from": "larger starting moments", "the_cell's_energy_over_the_state_above_eV": -0.001, "moments_muB": {"least": -0.04, "most": 0.13, "sum": 0.2}}}, "PBEsol": {"lengths_scaled_by": 0.992, "ballistic_conductance_along": {"[111]": {"in_quanta_of_2e2_over_h": 5.99, "per_area_of_the_cross_section_per_fOhm_m2": 1.64, "the_bulk's_per_fOhm_m2": 1.29, "over_the_bulk's": 1.27, "quanta_with_the_chemical_potential_shifted_by_eV": {"-0.2": 5.56, "-0.1": 5.64, "+0.1": 6.0, "+0.2": 6.25}, "conductivity_over_the_bulk's_if_all_states_had_one_lifetime": 0.904}}, "density_of_states_at_the_chemical_potential_per_eV_and_atom_of_the_conductor": 0.94, "the_bulk's_density_of_states": 0.584, "work_function_eV": 4.2, "excess_energy_eV_per_atom": 2.141, "excess_energy_per_nominal_surface_J_m2": 3.36}, "RPBE": {"lengths_scaled_by": 1.0062, "ballistic_conductance_along": {"[111]": {"in_quanta_of_2e2_over_h": 6.0, "per_area_of_the_cross_section_per_fOhm_m2": 1.6, "the_bulk's_per_fOhm_m2": 1.22, "over_the_bulk's": 1.31, "quanta_with_the_chemical_potential_shifted_by_eV": {"-0.2": 6.19, "-0.1": 6.02, "+0.1": 6.0, "+0.2": 6.09}, "conductivity_over_the_bulk's_if_all_states_had_one_lifetime": 0.951}}, "density_of_states_at_the_chemical_potential_per_eV_and_atom_of_the_conductor": 0.877, "the_bulk's_density_of_states": 0.602, "work_function_eV": 3.98, "excess_energy_eV_per_atom": 1.819, "excess_energy_per_nominal_surface_J_m2": 2.77}, "PBEsol+SOC": {"lengths_scaled_by": 0.992, "ballistic_conductance_along": {"[111]": {"in_quanta_of_2e2_over_h": 6.0, "per_area_of_the_cross_section_per_fOhm_m2": 1.64, "the_bulk's_per_fOhm_m2": 1.28, "over_the_bulk's": 1.28, "quanta_with_the_chemical_potential_shifted_by_eV": {"-0.2": 5.75, "-0.1": 5.89, "+0.1": 6.0, "+0.2": 6.23}, "conductivity_over_the_bulk's_if_all_states_had_one_lifetime": 0.913}}, "density_of_states_at_the_chemical_potential_per_eV_and_atom_of_the_conductor": 0.942, "the_bulk's_density_of_states": 0.583}}, "agreement_on_the_conductance_per_area": {"[111]": {"range_across_methods_as_percent_of_their_mean": 3, "it_is": "above the bulk's in every method"}}, "inside_the_wire": {"about": "In r²SCAN. The shares of the conductance along [111] weigh each state by its projections on the atoms' spheres, which favour d orbitals.", "a_bond_joins_atoms_of_the_ideal_cut_within_A": 3.28, "percent_of_the_bulk's_bonds_lost": 46, "mean_change_in_a_bond's_length_percent": -5.0, "widest_distance_across_between_nuclei_A": 4.6, "percent_of_atoms_that_lost_a_bond": 100, "percent_of_the_conductance_on_those": 100}, "structure_in_r²SCAN": {"repeat_A": [[2.7315, 0.0, 0.0]], "currents'_directions": {"[111]": [1.0, 0.0, 0.0]}, "atoms_A": [["Mo", 0.0, 4.125, 6.288], ["Mo", 1.766, 5.387, 8.338], ["Mo", 0.966, 2.863, 8.338], ["Mo", 1.01, 6.434, 6.38], ["Mo", 1.721, 1.816, 6.38]]}, "notes_on_the_results": {"doubts": ["In r²SCAN two starts ended in different states of the spins. "]}, "run_times": ["r²SCAN relaxation of a bulk crystal, in VASP, 2 runs (1 atoms): 13 to 24 s each on 16 vCPUs (AMD EPYC).", "r²SCAN bands of a bulk crystal, in VASP (1 atoms): 185 s on 16 vCPUs (AMD EPYC).", "PBEsol relaxation of a bulk crystal, in VASP, 2 runs (1 atoms): 6 to 12 s each on 16 vCPUs (AMD EPYC).", "PBEsol bands of a bulk crystal, in VASP (1 atoms): 104 s on 16 vCPUs (AMD EPYC).", "RPBE relaxation of a bulk crystal, in VASP, 2 runs (1 atoms): 9 to 10 s each on 16 vCPUs (AMD EPYC).", "RPBE bands of a bulk crystal, in VASP (1 atoms): 79 s on 16 vCPUs (AMD EPYC).", "PBEsol bands with spin–orbit coupling of a bulk crystal, in VASP (1 atoms): 336 s on 16 vCPUs (AMD EPYC).", "PBEsol relaxation of a wire, in VASP, 2 runs (5 atoms): 69 to 77 s each on 16 vCPUs (AMD EPYC).", "r²SCAN relaxation of a wire, in VASP (5 atoms): 169 s on 16 vCPUs (AMD EPYC).", "r²SCAN single point of a wire, in VASP, 5 runs (5 atoms): 179 to 916 s each on 16 vCPUs (AMD EPYC).", "r²SCAN bands of a wire, in VASP (5 atoms): 508 s on 16 vCPUs (Intel Xeon).", "r²SCAN single point of a bulk crystal, in VASP (1 atoms): 33 s on 16 vCPUs (AMD EPYC).", "PBEsol bands of a wire, in VASP (5 atoms): 205 s on 16 vCPUs (Intel Xeon).", "PBEsol single point of a bulk crystal, in VASP (1 atoms): 22 s on 16 vCPUs (Intel Xeon).", "RPBE bands of a wire, in VASP (5 atoms): 360 s on 16 vCPUs (Intel Xeon).", "RPBE single point of a bulk crystal, in VASP (1 atoms): 19 s on 16 vCPUs (AMD EPYC).", "PBEsol bands with spin–orbit coupling of a wire, in VASP (5 atoms): 914 s on 16 vCPUs (Intel Xeon)."]}